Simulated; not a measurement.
{"formula": "Cs2PaNp3O12", "space_group": "P-1", "property": "band gap", "method": {"name": "HSE06, without phonons or spin–orbit coupling", "program": "dft", "known_error": "We have no test on such magnets, and in our tests on four magnetic dioxides of actinides HSE06 missed the measured gap by 0.3 eV on average."}, "notes": ["The least direct gap is taken within one spin.", "HSE06 with spin–orbit coupling isn't set up here for magnets.", "Spin–orbit coupling, which is left out, splits a partly filled f shell, and may change this gap markedly.", "Coordinates of k are in the reciprocal axes of the conventional cell.", "The remaining notes are on the crystal's structure and ground state.", "The crystal's structure is within 0.1 Å of space group C2/m.", "Few compounds of Pa have been made, so a missing competing phase is likelier than usual.", "A partly filled 5f shell has several states in r²SCAN, and a calculation can end in one that is up to 0.1 eV per atom above the lowest, with another gap and another ranking of the magnetic orders. An order of the 5f electrons can distort a crystal far more here than it really does: in our tests it strained a cubic one by 3.5%.", "The ground state's moments on neptunium are the spins alone, without the orbital moments that spin–orbit coupling brings. The real moments on neptunium, and their order, may be quite different, or they may vanish.", "r²SCAN puts the filled 5f levels of neptunium too high and the empty ones too low, so the real gap may be much wider than r²SCAN's, as it was by 1.5 to 2 eV in our tests of three dioxides.", "The ground state's two gaps alone don't show whether spin–orbit coupling has inverted the bands.", "r²SCAN can choose the wrong magnetic order, or give one to a crystal that really has none."], "values": {"band_gap_eV": 3.11, "gap_type": "indirect", "valence_top_at": "zone-boundary point k = (0, 0, 0.5)", "conduction_bottom_at": "zone-boundary point k = (0, 0.5, 0)", "least_direct_gap_eV": 3.14, "least_direct_gap_at": "Γ", "band_gap_with_spin_orbit_eV": null}, "structure": {"cell": {"a": 7.886, "b": 7.893, "c": 7.897, "alpha": 60.19, "beta": 60.57, "gamma": 60.36}, "sites": [["Cs", "2i", 0.3914, 0.8654, 0.3836], ["Pa", "1a", 0, 0, 0], ["Np", "1c", 0, 0.5, 0], ["Np", "1e", 0.5, 0.5, 0], ["Np", "1g", 0, 0.5, 0.5], ["O", "2i", 0.0646, 0.183, 0.6835], ["O", "2i", 0.0741, 0.2033, 0.0663], ["O", "2i", 0.0806, 0.5507, 0.6669], ["O", "2i", 0.3085, 0.43, 0.3081], ["O", "2i", 0.3157, 0.8163, 0.9331], ["O", "2i", 0.3337, 0.4452, 0.9225]], "relaxed_in": "r²SCAN", "starting_structure": "a calculated one from the Alexandria database"}, "ground_state": {"method": "r²SCAN", "program": "dft", "energy_above_hull_meV_per_atom": 1, "band_gap_eV": 1.11, "band_gap_with_spin_orbit_eV": 0.79, "magnetic_order": "ferrimagnetic"}, "notes_on_the_results": {"notes": ["Both edges belong to the majority spin.", "The remaining notes are on the crystal's structure and ground state.", "The crystal's relaxation began in space group R-3m with 18 atoms in the primitive cell, and didn't keep that symmetry."]}, "run_times": {"this_property": ["HSE06 single point with band energies, 2 runs (18 atoms, 3×3×3 k-mesh, bands at 8 k-points, spin-polarised): 10 to 47 min each on 16 vCPUs (AMD EPYC).", "PBEsol+U single point, with its SCF unconverged (18 atoms, 12 k-points, spin-polarised): 77 s on 4 vCPUs (AMD EPYC).", "PBEsol+U single point, 2 runs (18 atoms, 12 k-points, spin-polarised): 29 to 65 s each on 4 vCPUs (AMD EPYC).", "PBEsol+U search for the lowest filling of the orbitals (18 atoms, 12 k-points, spin-polarised, light settings): 1.9 min on 4 vCPUs (AMD EPYC).", "Together these used 16 vCPU-hours."]}}